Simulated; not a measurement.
{"formula": "CaNi9Si3", "space_group": "C2/m", "property": "Bader charges", "method": {"name": "r²SCAN, with Bader's analysis of the density", "program": "our DFT code", "known_error": "In our tests on over 100 crystals, our DFT code's and VASP's mean charges of an element differed by 0.01 e in the median, and by about 0.3 e at most, in perchlorates, where our DFT code's match a calculation with all the electrons."}, "notes": ["Sites are numbered by element in the order of the structure's list, and are given only where an element's atoms differ by 0.05 e or more.", "A Bader charge is not an oxidation state: in a salt it's usually smaller, and in an alloy it also counts how the atoms share the space.", "Our own script averages the atoms' charges, and gives any maximum of the density on a bond between two like atoms of a non-metal or metalloid to those atoms.", "Electrons between the atoms, as in an electride, count as an atom's unless the density has a maximum there."], "values": {"mean_charges_e": {"Ca": 1.34, "Ni": -0.23, "Si": 0.25}, "charges_of_unlike_sites_e": {"Ni1": -0.29, "Ni2": -0.34, "Ni3": -0.12}, "mean_basin_volumes_Å3": {"Ca": 11.3, "Ni": 11.9, "Si": 11.5}}, "structure": {"cell": {"a": 4.736, "b": 11.492, "c": 6.037, "beta": 111.32}, "sites": [["Ca", "2a", 0, 0, 0], ["Ni", "2c", 0, 0, 0.5], ["Ni", "8j", 0.104, 0.385, 0.2259], ["Ni", "8j", 0.1588, 0.1779, 0.3438], ["Si", "2d", 0, 0.5, 0.5], ["Si", "4e", 0.25, 0.25, 0]], "relaxed_in": "r²SCAN", "starting_structure": "a calculated one from the Alexandria database"}, "ground_state": {"method": "r²SCAN", "program": "our DFT code", "energy_above_hull_meV_per_atom": 73, "magnetic_order": "none"}, "run_times": {"this_property": ["Our DFT code, r²SCAN single point with Bader charges (13 atoms, 640 k-points): 34 s on 16 vCPUs (AMD EPYC)."]}}